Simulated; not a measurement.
{"formula": "CdZnS2", "space_group": "I-42d", "property": "quasiparticle band gap", "method": {"name": "G₀W₀ from r²SCAN, without phonons or spin–orbit coupling, but for the values that name the coupling", "program": "dft", "known_error": "In our tests on 44 semiconductors without heavy atoms, none an oxide, G₀W₀ from r²SCAN missed the measured band gap by 0.15 eV on average, and was more often too wide."}, "notes": ["For the gap with spin–orbit coupling, each band edge is moved as the coupling moves it in r²SCAN.", "The DFT code gives the quasiparticle levels, and our own scripts extrapolate them in plane waves and k-points and interpolate them onto a denser mesh of k-points."], "values": {"band_gap_eV": 2.88, "gap_type": "direct", "valence_top_at": "Γ", "conduction_bottom_at": "Γ", "least_direct_gap_eV": 2.88, "numerical_error_eV": 0.08, "quasiparticle_weight_at_valence_top": 0.77, "quasiparticle_weight_at_conduction_bottom": 0.81, "gap_between_the_same_states_in_r²SCAN_eV": 1.98, "gap_between_the_same_states_with_bare_exchange_eV": 8.8, "band_gap_with_spin_orbit_eV": 2.87, "least_direct_gap_with_spin_orbit_eV": 2.87}, "structure": {"cell": {"a": 5.661, "c": 11.116}, "sites": [["Cd", "4a", 0, 0, 0], ["Zn", "4b", 0, 0, 0.5], ["S", "8d", 0.2803, 0.25, 0.125]], "relaxed_in": "r²SCAN", "starting_structure": "a calculated one from the Alexandria database"}, "ground_state": {"method": "r²SCAN", "program": "dft", "energy_above_hull_meV_per_atom": 8, "band_gap_eV": 1.98, "magnetic_order": "none"}, "notes_on_the_results": {"notes": ["On 32 k-points, with the screening and the empty bands cut off at 100 eV, G₀W₀'s gap is an unconverged 2.72 eV. Extrapolating the mesh, from 16 and 32 points, changes that by +0.07 eV. Extrapolating the basis, by runs with harder PAW files and cutoffs of up to 260 eV on a coarser mesh, and by a remainder that is fitted to higher cutoffs in small cells, changes it by +0.08 eV. The numerical error is about ±0.08 eV, mostly from the k-mesh.", "Spin–orbit coupling changes r²SCAN's gap by under 0.02 eV."]}, "run_times": {"this_property": ["G₀W₀@r²SCAN quasiparticle energies with their ground state, 6 runs (8 atoms): from 7 s (4 k-points, 448 bands, 100 eV screening cutoff) to 43 s (4 k-points, 1,748 bands, 260 eV screening cutoff) on 4 vCPUs (AMD EPYC), summing to 2.1 min.", "r²SCAN single point with band energies (8 atoms, 75 k-points, bands at 5 k-points): 6 s on 4 vCPUs (AMD EPYC).", "r²SCAN+SOC single point with band energies (8 atoms, 75 k-points, with a search for the band edges over many further k-points): 10 s on 16 vCPUs (AMD EPYC).", "Together these used 11 vCPU-minutes."]}}